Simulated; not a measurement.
{"formula": "MnGeF6", "space_group": "Fm-3m", "property": "altermagnetism and spin splitting", "method": {"name": "r²SCAN+U (U = 1.7 eV on Mn)", "program": "dft", "known_error": "Its classing of a given order agreed with a second analysis for all 137 antiferromagnets in our tests, so it is as sure as the calculated order and structure."}, "notes": ["The remaining notes are on the crystal's structure and ground state.", "In our tests on five chlorides and bromides, the gap in r²SCAN with a U was up to 1.5 eV too narrow. We have tested no fluoride, whose gap may be several eV too narrow.", "r²SCAN+U can choose the wrong magnetic order, or give one to a crystal that really has none."], "caution": "The crystal's structure or ground state is in some doubt; see the notes after the results.", "values": {"is_altermagnet": false, "largest_spin_moment_within_a_sphere_μB": 4.28}, "structure": {"cell": {"a": 7.803}, "sites": [["Mn", "4a", 0, 0, 0], ["Ge", "4b", 0.5, 0.5, 0.5], ["F", "24e", 0.2696, 0, 0]], "relaxed_in": "r²SCAN+U (U = 1.7 eV on Mn)", "starting_structure": "a calculated one, made by putting other elements into a structure from the Materials Project or the Crystallography Open Database and relaxing it with the learned potential PET-OMat"}, "ground_state": {"method": "r²SCAN+U", "program": "dft", "energy_above_hull_meV_per_atom": 17, "magnetic_order": "antiferromagnetic"}, "notes_on_the_results": {"notes": ["In the calculated order, spins are opposed in 2/3 of the Mn–Mn pairs at 5.52 Å and in none at 7.80 Å. The real crystal's pattern can be another.", "It isn't an altermagnet, since a translation takes one spin's atoms to the other's, which makes the two spins' bands the same at every k-point. None of the orders that were searched is one.", "The remaining notes are on the crystal's structure and ground state.", "The crystal lies 17 meV per atom above another structure of this formula, one built by analogy with a form of MnSnF₆, in space group R-3."]}}